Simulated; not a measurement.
{"title": "Al (adatom) + Si (top layer) → Al (top layer) + Si (adatom), on Si(001)-2×1, with its path", "sort": "an adatom's exchange into the top layer", "process": "epitaxy on Si from the vapour, or its doping, pretreatment or contamination", "equation": "Al (adatom) + Si (top layer) → Al (top layer) + Si (adatom)", "surface": "Si(001)-2×1: rows of dimers, eight to a cell. It is clean. Before the step it holds one adatom, in the lowest place that was found outside the top layer. The displaced atom ends wherever the lowest path that was found leaves it, which needn't be its own lowest place.", "series": [{"series": "an adatom's exchange into the top layer, as the dopant changes (crystal: Si; face: (001)-2×1; cover: none)", "what_changes": "the dopant", "here": "Al"}, {"series": "an adatom's exchange into the top layer, as the crystal changes (dopant: Al; face: (001)-2×1; cover: none)", "what_changes": "the crystal", "here": "Si"}, {"series": "an adatom's exchange into the top layer, as the crystal changes (dopant: Al; face: (001)-2×1; cover: none; strain: that of growth on Si)", "what_changes": "the crystal", "here": "Si"}, {"series": "an adatom's exchange into the top layer, as the strain changes (dopant: Al; crystal: Si; face: (001)-2×1; cover: none)", "what_changes": "the strain", "here": "none"}, {"series": "an adatom's exchange into the top layer, as the top layers change (dopant: Al; crystal: Si; face: (001)-2×1; cover: none)", "what_changes": "the top layers", "here": "the crystal's own"}], "method": {"slab": "The slab has 7 atomic layers, and was built at the bulk's r²SCAN+rVV10 lattice constants. Its lowest two layers are held, as is the underside's ending of H. The top's reconstruction and cover were chosen, and weren't tested against others. For this record DFT relaxed all but the 64 held atoms of the slab's 145 (AlSi₁₁₂H₃₂), in a periodic cell of 15.37 by 15.37 Å at 90° (2.36 nm²) that is 22.5 Å high.", "dft": "Plane-wave PAW DFT in our DFT code, with a cutoff of 510 eV (around which the plane waves fade out), the single k-point (0.25, 0.25), Gaussian smearing of 0.02 eV and a dipole correction. Structures were converged on r²SCAN+rVV10's own forces, to 0.03 eV/Å unless a doubt says otherwise, by our optimiser, in which a learned potential only chooses the next point. Each energy is then a single point with a search for lower electronic states, magnetic ones included. The values in HSE06-D3(BJ), rev-vdW-DF2 and RPBE are such single points on r²SCAN+rVV10's structures, and not those methods' own minima or saddles. RPBE has no dispersion term, so can put a state that dispersion binds, as it does a large adsorbed molecule, far too high.", "search": "Paths were searched with the potential PET-MAD (PET-MAD-S 1.6, learned from r²SCAN without spin), with D3(BJ) added. It relaxed 48 chains of images to 3 given ends, and found 47 paths, repeats included. 4 of the lowest paths were then tried in DFT. A path, or another reaction altogether, may exist.", "zero_point_terms": "They are harmonic, from the vibrations of 6 atoms at and around the reacting bonds, with all the others held. Each is for r²SCAN+rVV10's own states, and needn't suit a method whose value is between others. ", "warnings": "The optimiser's points go through the program's interface for dynamics, which can warn of a trajectory's energy whenever the search jumps to an unrelated structure. A real change of electronic state at a given structure shows against its single point, and is then listed as a doubt."}, "known_errors": ["This sort of step hasn't been checked against measurements. Where 17 of our saddles' energies from the gas were set against experiments, mostly for small molecules on silicon and metals, r²SCAN+rVV10 was off by 0.38 eV on average (70% of their mean size), and too low in 16. On the same structures the error was 0.30 eV (55%) in rev-vdW-DF2, 0.28 eV (51%) in RPBE.", "In 94 random steps of this kind, a second search with two to four times the tries found a path more than 0.1 eV lower, or one with no barrier, in 6, where barriers averaged 1.0 eV. Six slower ones hadn't ended, and neither search can find a mechanism that wasn't among its routes.", "On our structures, mostly of non-metals, VASP's single points repeated 133 of r²SCAN+rVV10's barriers to 0.008 eV on average (1% of their mean size), and 159 reaction energies to 0.012 eV (1%). A finer k-mesh moved such values by under 0.01 eV on average (under 1%), and by 0.17 eV at most.", "Energies are electronic ones, extrapolated to no smearing, with no zero-point, thermal or entropy terms and no spin–orbit coupling. They hold for this slab and coverage, and the slab's size wasn't varied for this case."], "doubts": ["Some of these results are doubtful; see the notes after them."], "reacting_bonds": {"where_the_product's_search_began": "the Al adatom takes a top Si atom's place, and pushes it out onto the surface"}, "outcome": "No path for this step was found, so the barrier is unknown. One search ended thus: “The search hadn't ended after 531 DFT calculations.” The surface after the step is the product that the potential put first, relaxed by DFT. The lowest product found is another.", "values": [{"quantity": "barrier", "definition": "No path was found.", "eV": null}, {"quantity": "reaction energy", "definition": "The energy of the surface after the step less that of the surface before the step. It's negative where the step releases energy.", "eV": {"r²SCAN+rVV10": 0.4, "HSE06-D3(BJ)": 0.45, "rev-vdW-DF2": 0.58, "RPBE": 0.53}, "agreement": "The slab's 3 methods with dispersion agree on the sign, and span 0.18 eV, or 45% of r²SCAN+rVV10's value. RPBE, without dispersion, has the same sign as r²SCAN+rVV10.", "zero_point_term_to_add_eV": {"r²SCAN+rVV10": -0.01}}, {"quantity": "reaction energy to the lowest product found", "definition": "The same equation's energy, to the lowest product found, which DFT relaxed from a like state that this or another case had reached on the same face. This case's series take this value. In it Si11 is bonded to Si16, Si12 and Si28; Al145 is bonded to Si27, Si23 and Si12. Its total moment in r²SCAN+rVV10 is 1.0 μB, unlike that of the surface after the step.", "eV": {"r²SCAN+rVV10": -0.1, "HSE06-D3(BJ)": -0.12, "rev-vdW-DF2": 0.01, "RPBE": 0.01}, "agreement": "The slab's 3 methods with dispersion lie on both sides of zero, and span 0.13 eV."}], "notes": ["HSE06-D3(BJ)'s values are less sure, since the program warned of the surface before the step and the surface after the step (dispersion reference change, changed order).", "rev-vdW-DF2's values are less sure, since the program warned of the surface after the step (changed order).", "RPBE's values are less sure, since the program warned of the surface after the step (changed order)."], "states": {"about": "All of these are r²SCAN+rVV10's, unless a key names another method. An atom's number is its place in the cell, and a bonded neighbour is any atom within about 1.3 times the sum of the covalent radii, which at a saddle can be a mere contact. Energies count from the surface before the step, with any arriving gas far away. Bader's charges are left out where their basins were doubtful, and on a slab with covalent bonds between like atoms, where their signs can mislead. Löwdin's are on another scale, and are too positive by the electrons that their orbitals miss, as their mean shows. Atoms' moments are Hirshfeld's. A slab's gap and edges are those of the whole thin slab at its k-points, surface states and underside included, so they aren't the material's own. Those points omit Γ, so they can overstate even the slab's gap, and serve only to compare states. The dipole is the whole cell's, and is positive where its positive end is on top.", "in_order": [{"state": "the surface before the step", "is": "a minimum", "energy_eV": 0.0, "bonded_neighbours_Å": {"Si7": "Si19 2.36, Si23 2.38, Si8 2.39, Al145 2.47", "Al145": "Si11 2.47, Si7 2.47, Si23 2.78"}, "loewdin_charges_e": {"Si7": -0.02, "Al145": 0.34, "mean of all atoms": 0.04}, "moments_muB": {"cell": 1.0, "Si8": 0.56}, "gap_eV": {"r²SCAN+rVV10": 0.47, "HSE06-D3(BJ)": 0.82}, "band_edges_from_the_vacuum_eV": {"r²SCAN+rVV10": {"highest_filled": -5.04, "lowest_empty": -4.57}, "HSE06-D3(BJ)": {"highest_filled": -5.17, "lowest_empty": -4.35}}, "dipole_e_Å": -0.11}, {"state": "the surface after the step", "is": "a minimum", "energy_eV": 0.4, "bonded_neighbours_Å": {"Si7": "Si3 2.35, Si19 2.44, Al145 2.49", "Al145": "Si7 2.49, Si8 2.49, Si23 2.49, Si19 2.59"}, "loewdin_charges_e": {"Si7": 0.02, "Al145": 0.21, "mean of all atoms": 0.04}, "moments_muB": {"cell": 3.0, "Si4": 0.58, "Si7": 0.48, "Si12": 0.4, "Si8": 0.18}, "gap_eV": {"r²SCAN+rVV10": 0.33, "HSE06-D3(BJ)": 0.57}, "band_edges_from_the_vacuum_eV": {"r²SCAN+rVV10": {"highest_filled": -5.07, "lowest_empty": -4.73}, "HSE06-D3(BJ)": {"highest_filled": -5.17, "lowest_empty": -4.59}}, "dipole_e_Å": -0.24, "other_bonds_since_the_reactants": "Si3–Si7, Si8–Al145 and Si19–Al145 formed, and Si7–Si8, Si7–Si23 and Si11–Al145 parted"}]}, "structures": {"about": "Positions in Å of the reacting groups and the atoms that hold them, with the vacuum along +z. The slab is periodic in its plane, so two bonded atoms may be printed a cell apart. The minima and saddles are r²SCAN+rVV10's.", "the surface before the step": "Si3 8.71 -0.04 14.56; Si7 8.48 3.91 14.90; Si8 10.87 3.88 14.84; Si11 8.57 7.67 14.82; Si19 7.76 1.95 13.80; Si23 7.85 5.78 13.57; Al145 7.93 5.84 16.35", "the surface after the step": "Si3 8.44 -0.01 14.94; Si7 7.53 1.83 16.06; Si8 11.28 3.84 15.39; Si11 8.53 7.65 14.49; Si19 7.74 1.81 13.62; Si23 7.72 5.60 13.86; Al145 8.82 3.70 15.03"}, "notes_on_the_results": {"doubts": ["The program warned of the lowest product in HSE06-D3(BJ) (dispersion reference change).", "The program warned of the electronic state or energy of the surface after the step (changed order)."]}, "run_times": ["relaxations with the learned potential PET-MAD and D3(BJ), 5 runs (145 atoms): 124 to 215 s each on 8 vCPUs (AMD EPYC, Intel Xeon).", "r²SCAN+rVV10 relaxation in our DFT code, with the learned potential PET-MAD choosing the steps, 12 runs (145 atoms): 189 to 809 s each on 16 vCPUs (AMD EPYC, Intel Xeon).", "r²SCAN+rVV10 single point in our DFT code, with a search for lower electronic states, 12 runs (145 atoms): 110 to 457 s each on 16 vCPUs (AMD EPYC, Intel Xeon).", "search for the step's paths with the learned potential PET-MAD and D3(BJ), 2 runs (145 atoms): 3,720 to 5,168 s each on 16 vCPUs (Intel Xeon).", "r²SCAN+rVV10 search for saddles and their ends in our DFT code, with the learned potential PET-MAD choosing the steps, 2 runs (145 atoms): 41,655 to 54,035 s each on 16 vCPUs (AMD EPYC, Intel Xeon).", "search for the lowest product with the learned potential PET-MAD and D3(BJ) (145 atoms): 81 s on 16 vCPUs (AMD EPYC).", "rev-vdW-DF2 single point in our DFT code, with a search for lower electronic states, 3 runs (145 atoms): 89 to 150 s each on 16 vCPUs (AMD EPYC).", "RPBE single point in our DFT code, with a search for lower electronic states, 3 runs (145 atoms): 72 to 182 s each on 16 vCPUs (AMD EPYC).", "HSE06-D3(BJ) single point in our DFT code, with a search for lower electronic states (145 atoms): 23 s on one H100.", "HSE06-D3(BJ) single point in our DFT code, with a search for lower electronic states, 2 runs (145 atoms): 18 to 38 s each on one H200.", "r²SCAN+rVV10 force constants by finite differences in our DFT code, 2 runs (145 atoms): 689 to 748 s each on 16 vCPUs (AMD EPYC)."]}